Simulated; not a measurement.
{"formula": "NaLiHSiB3O8", "space_group": "P2_1/c", "property": "the elastic constants, and the bulk, shear and Young's moduli", "method": {"name": "small strains, starting from the crystal as relaxed in revPBE+D3", "program": "our DFT code", "run_in": "revPBE+D3", "as_run": ["Our DFT code strained the relaxed crystal, in revPBE+D3."], "in_general": "The cell is strained slightly along each independent direction, its atoms are relaxed, and the elastic constants are read from the stresses, in the ground state's own method and magnetic order. The moduli are Hill's means for a dense polycrystal at 0 K. They say how a perfect crystal gives at first, and nothing of when it yields or breaks. Our DFT code, VASP or ABINIT gives the forces and stresses, and our own scripts fit the constants to them. Outside our DFT code they also relax the atoms, and they correct VASP's stress for its cutoff."}, "notes": ["Our DFT code strained the relaxed crystal, in revPBE+D3."], "structure": {"cell": {"a": 6.765, "b": 13.891, "c": 7.681, "beta": 124.01}, "sites": [["Na", "4e", 0.0227, 0.008, 0.2388], ["Li", "4e", 0.4568, 0.1993, 0.1285], ["H", "4e", 0.3075, 0.6148, 0.0501], ["Si", "4e", 0.0457, 0.7473, 0.7095], ["B", "4e", 0.2308, 0.1512, 0.6828], ["B", "4e", 0.3211, 0.6498, 0.5842], ["B", "4e", 0.4621, 0.005, 0.7129], ["O", "4e", 0.0248, 0.1526, 0.7053], ["O", "4e", 0.1257, 0.6578, 0.3607], ["O", "4e", 0.1855, 0.2227, 0.5209], ["O", "4e", 0.2459, 0.0512, 0.6156], ["O", "4e", 0.2789, 0.7152, 0.7118], ["O", "4e", 0.3194, 0.5458, 0.6452], ["O", "4e", 0.4506, 0.1729, 0.8823], ["O", "4e", 0.4659, 0.5919, 0.1629]], "relaxed_in": "revPBE+D3", "starting_structure": "a measured one from the Crystallography Open Database"}, "values": {"bulk_modulus_in_GPa": 66, "shear_modulus_in_GPa": 36, "Young's_modulus_in_GPa": 91}, "notes_on_the_results": {"notes": ["Elastic constants in GPa (atoms relaxed under strains of about 1%, x along a and y in the plane of a and b): C₁₁ = 131, C₁₂ = 40.9, C₁₃ = 18.8, C₂₂ = 118, C₂₃ = 50.6, C₃₃ = 134, C₄₄ = 33.1, C₅₅ = 41.7, C₆₆ = 28.8, C₁₅ = 6.4, C₂₅ = 5.4, C₃₅ = 19.3, C₄₆ = 13.2.", "A polycrystal, by Hill's mean: bulk modulus 65.6 GPa, shear modulus 35.8 GPa, Young's modulus 90.8 GPa, Poisson's ratio 0.27."]}, "run_times": {"this_calculation": ["Our DFT code, revPBE+D3 relaxation in a fixed cell for the elastic constants, 9 runs (60 atoms, 40 k-points): from 26 s (4 steps) to 3.2 min (7 steps) on 16 vCPUs, summing to 13 min."]}}